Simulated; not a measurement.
{"material": "amorphous SiO₂/largely crystalline HfO₂ with an oxide layer of 50% Ca and 50% Na", "family": "dipole layers between amorphous silica and largely crystalline hafnia", "design": {"dopant": "Na", "codopant": "Ca", "share": 50}, "added_cations_1e14_per_cm2": {"Ca": 3.63, "Na": 3.63}, "method": "Learned potentials made this structure. NEP89 quenched the two films, and PET-MAD relaxed them, and then, with every mass set to 25 u, melted the middle of the stack at 5000 K, held it at 3200 K for 4.5 ps, cooled it to 1400 K in 9 ps and then to 100 K, and relaxed it. r²SCAN at 500 eV (PAW, Γ point, dipole correction) then relaxed it for up to 12 steps, towards 0.12 eV/Å. Atoms tagged 0 stayed where the potentials put them, and those tagged 2 moved as one body. The undoped stacks' and crystalline oxides' values were calculated beforehand in the DFT code, with the same PAW files. A threshold shift is the vacuum step of a blank, which is the same stack with a layer of HfO₂, less this stack's.", "check_against_measurements": "This method missed its check: for six elements, differences between mean shifts were 0.32 V off, where 0.25 was allowed and predicting no change gives 0.44. That supports a large change's direction, and not its size. The other quantities are unchecked. No measured shift was compared for Ca. No measured shift was compared for Na.", "limits": "There is no silicon channel, gate metal or fixed charge, and the layer was put at the interface by hand. The potentials have no explicit long-range electrostatics. PET-MAD's energies favour large dipoles more than r²SCAN's do, so it probably exaggerates differences between layers. The slab's free faces can set its gap. The melt's height is fixed by an assumed volume for each oxide, which the added thickness mostly repeats.", "note": "This is one small glass. Its step scatters from glass to glass by 0.6 to 1.2 V, depending on the layer, so only the mean of many is a prediction. A state's shares are as the DFT code divides it among the atoms, and another division would give other shares.", "zero_of_the_shifts": "The blank only adds HfO₂ to HfO₂, which should shift nothing, yet its vacuum step lies 0.26 ± 0.05 V from that of the stack with no layer, for an unknown cause. So the zero of these shifts is unsure by about that much, and those from the blank were mostly more negative than the measured ones.", "threshold_shift_of_all_cells_V": {"mean": -1.185, "standard_error": 0.087, "cells": 128, "mean_from_the_stack_with_no_layer": -0.92}, "r2SCAN": {"vacuum_step_hafnia_less_silica_eV": 0.463, "slab_gap_eV": 3.6, "highest_filled_state_shares": {"Si": 0.0, "O": 0.94, "Hf": 0.04, "Na": 0.0, "Ca": 0.01}, "lowest_empty_state_shares": {"Si": 0.19, "O": 0.61, "Hf": 0.01, "Na": 0.12, "Ca": 0.07}, "threshold_shift_V": -2.484, "largest_force_left_eV_per_angstrom": 0.117, "dopants": {"Ca": {"effective_coordination_number": 4.35, "oxygen_bond_angstrom": 2.286, "share_of_its_oxygens_on_Si": 0.43, "share_of_its_oxygens_on_Hf": 0.64}, "Na": {"effective_coordination_number": 4.59, "oxygen_bond_angstrom": 2.367, "share_of_its_oxygens_on_Si": 0.65, "share_of_its_oxygens_on_Hf": 0.35}}, "Si_O_Si_bridges": 45, "oxygens_on_one_Si": 6, "O_O_bonds": 0}, "structure_from_the_learned_potentials": {"cell_angstrom": [10.5, 10.5, 28.0], "elements": "Si O O Si O O Si O O O O O O O O O O O Si Si O Si O O O O Si Si O O Si O O Si Si O Si O Si Si O O O O Si Si O O O O O O O Si Si O O O Si Si Si O O Si O O O Si O O O Si O Hf Hf O Hf O O O Hf O O Hf O O O O O O Hf Hf Hf O O O O Hf O Hf Hf O O Hf Hf O O Hf O Hf Hf O Hf O Hf O Hf O O O O O Hf O O Hf O O O Hf O O O O O O O O O O O Hf O Hf Na Ca O O O Na O Na Ca O Ca O Ca Na", "tags": "11011001011100100110111101100100010001010000011110010010001101101000101011122212211221222112121122221112122112222112111122112212112121122122111211111111111111", "positions_angstrom": [[4.05, 1.018, 12.685], [3.563, 6.595, 9.788], [6.627, 9.704, 5.366], [9.365, 1.746, 11.953], [8.502, 6.299, 11.623], [6.718, 4.893, 7.56], [4.509, 2.993, 8.273], [5.896, 2.872, 9.108], [7.6, 8.615, 7.658], [9.169, 2.862, 13.101], [5.642, 6.292, 11.559], [6.734, 9.863, 10.079], [5.556, 5.339, 5.223], [1.045, 4.351, 5.883], [3.954, 9.666, 9.787], [8.348, 3.036, 8.223], [1.243, 9.675, 5.497], [7.175, 4.696, 10.197], [2.441, 3.767, 12.251], [0.204, 8.68, 6.273], [3.618, 2.562, 12.303], [6.796, 0.03, 11.591], [2.929, 10.476, 12.024], [0.0, 7.096, 9.886], [4.457, 6.346, 7.342], [7.845, 1.281, 11.515], [4.0, 6.445, 11.35], [7.862, 9.688, 6.443], [9.864, 2.401, 6.186], [1.737, 3.426, 10.777], [4.021, 10.445, 8.382], [7.293, 3.114, 5.775], [2.915, 6.08, 5.25], [0.413, 3.395, 9.807], [3.371, 5.82, 8.405], [4.822, 3.277, 6.693], [7.117, 3.914, 8.804], [9.172, 9.251, 9.803], [1.555, 5.878, 6.139], [7.106, 6.218, 10.816], [3.652, 4.265, 8.822], [3.831, 10.454, 5.262], [1.917, 5.953, 7.72], [3.85, 1.557, 8.472], [6.113, 4.17, 6.221], [2.943, 9.22, 10.982], [7.159, 7.326, 9.68], [0.495, 5.925, 12.268], [5.377, 0.862, 11.734], [1.891, 1.73, 6.115], [5.171, 9.845, 7.401], [10.338, 0.616, 12.549], [8.015, 0.734, 6.931], [0.844, 2.901, 6.62], [10.06, 6.007, 11.025], [9.223, 9.119, 5.765], [2.683, 10.059, 7.547], [0.941, 3.118, 8.233], [0.139, 8.618, 9.461], [7.673, 8.808, 9.288], [2.395, 0.167, 6.06], [3.359, 5.145, 12.053], [7.014, 9.572, 12.834], [8.362, 2.306, 6.752], [1.431, 9.21, 10.313], [4.749, 7.971, 5.343], [0.517, 7.113, 5.882], [4.431, 6.442, 5.728], [10.027, 4.715, 9.999], [0.293, 8.938, 7.88], [10.026, 2.178, 10.444], [5.069, 9.499, 5.802], [0.029, 7.391, 19.054], [6.639, 2.161, 18.626], [9.249, 0.354, 17.353], [3.836, 9.181, 20.958], [4.953, 7.432, 21.247], [6.318, 0.43, 22.719], [2.858, 5.564, 17.002], [3.834, 5.686, 20.958], [4.951, 0.431, 21.244], [2.506, 0.437, 18.842], [8.637, 4.211, 15.508], [7.617, 9.175, 22.348], [3.836, 2.183, 20.956], [8.181, 8.951, 17.447], [9.086, 5.678, 20.959], [6.362, 2.175, 20.761], [8.761, 0.425, 22.769], [9.305, 7.252, 15.112], [9.556, 7.458, 17.011], [2.368, 9.18, 22.351], [1.384, 5.668, 18.62], [3.512, 3.933, 22.771], [0.128, 5.568, 17.011], [5.182, 3.883, 19.16], [8.761, 3.924, 22.768], [4.951, 3.934, 21.244], [8.766, 7.427, 22.775], [7.613, 2.175, 22.345], [3.973, 0.518, 17.401], [10.486, 0.486, 19.071], [2.764, 2.184, 16.998], [2.366, 2.182, 22.347], [4.075, 7.215, 17.141], [1.07, 3.932, 22.72], [9.088, 9.175, 20.958], [1.53, 9.102, 18.625], [5.387, 5.34, 17.083], [10.205, 7.427, 21.25], [10.201, 3.927, 21.245], [1.117, 9.17, 20.767], [7.616, 5.676, 22.348], [0.25, 9.222, 17.083], [6.554, 9.374, 18.542], [3.517, 7.434, 22.777], [1.322, 2.165, 18.614], [3.138, 9.139, 17.128], [5.279, 2.256, 17.112], [7.742, 0.452, 18.918], [6.364, 9.173, 20.763], [6.324, 7.427, 22.721], [3.929, 3.851, 17.515], [4.935, 7.438, 15.445], [6.32, 3.93, 22.719], [2.365, 5.682, 22.35], [2.575, 7.342, 18.811], [1.112, 2.175, 20.763], [7.725, 3.894, 18.846], [9.206, 3.942, 17.386], [6.364, 5.677, 20.762], [3.478, 7.931, 11.829], [1.114, 5.676, 20.765], [2.503, 3.894, 18.93], [10.487, 3.934, 19.118], [3.512, 0.433, 22.769], [9.085, 2.174, 20.955], [5.157, 0.459, 19.11], [1.074, 7.426, 22.726], [1.07, 0.432, 22.72], [8.036, 2.124, 17.137], [6.548, 5.544, 18.675], [5.511, 7.475, 18.8], [10.202, 0.426, 21.245], [5.872, 3.074, 11.416], [5.585, 9.324, 14.635], [0.048, 2.278, 17.039], [9.188, 0.528, 15.355], [1.542, 3.6, 13.543], [9.211, 9.247, 13.816], [8.094, 6.142, 17.634], [1.3, 0.944, 10.903], [0.458, 1.747, 14.514], [4.321, 0.675, 14.202], [10.292, 5.276, 14.288], [5.673, 9.924, 16.85], [7.785, 2.24, 14.907], [7.031, 6.106, 15.458]]}, "structure_after_r2SCAN": {"cell_angstrom": [10.5, 10.5, 28.0], "elements": "Si O O Si O O Si O O O O O O O O O O O Si Si O Si O O O O Si Si O O Si O O Si Si O Si O Si Si O O O O Si Si O O O O O O O Si Si O O O Si Si Si O O Si O O O Si O O O Si O Hf Hf O Hf O O O Hf O O Hf O O O O O O Hf Hf Hf O O O O Hf O Hf Hf O O Hf Hf O O Hf O Hf Hf O Hf O Hf O Hf O O O O O Hf O O Hf O O O Hf O O O O O O O O O O O Hf O Hf Na Ca O O O Na O Na Ca O Ca O Ca Na", "tags": "11011001011100100110111101100100010001010000011110010010001101101000101011122212211221222112121122221112122112222112111122112212112121122122111211111111111111", "positions_angstrom": [[3.99, 1.026, 12.679], [3.6, 6.607, 9.774], [6.627, 9.704, 5.366], [9.377, 1.77, 11.76], [8.55, 6.277, 11.591], [6.718, 4.893, 7.56], [4.509, 2.993, 8.273], [5.894, 2.877, 9.11], [7.6, 8.615, 7.658], [9.274, 2.959, 12.82], [5.674, 6.324, 11.574], [6.699, 10.058, 9.849], [5.556, 5.339, 5.223], [1.045, 4.351, 5.883], [3.92, 9.668, 9.783], [8.348, 3.036, 8.223], [1.243, 9.675, 5.497], [7.148, 4.756, 10.159], [2.451, 3.805, 12.185], [0.204, 8.68, 6.273], [3.597, 2.558, 12.249], [6.81, 0.102, 11.408], [2.89, 10.487, 11.992], [-0.141, 7.101, 9.727], [4.457, 6.346, 7.342], [7.793, 1.402, 11.402], [4.037, 6.467, 11.345], [7.862, 9.688, 6.443], [9.864, 2.401, 6.186], [1.72, 3.44, 10.735], [4.021, 10.445, 8.382], [7.293, 3.114, 5.775], [2.915, 6.08, 5.25], [0.402, 3.411, 9.766], [3.371, 5.82, 8.405], [4.822, 3.277, 6.693], [7.117, 3.914, 8.804], [9.154, 9.333, 9.789], [1.555, 5.878, 6.139], [7.13, 6.264, 10.822], [3.652, 4.265, 8.822], [3.831, 10.454, 5.262], [1.917, 5.953, 7.72], [3.85, 1.557, 8.472], [6.113, 4.17, 6.221], [2.913, 9.208, 10.981], [7.14, 7.441, 9.755], [0.657, 5.992, 12.022], [5.373, 0.839, 11.802], [1.891, 1.73, 6.115], [5.171, 9.845, 7.401], [10.348, 0.622, 12.298], [8.015, 0.734, 6.931], [0.844, 2.901, 6.62], [10.073, 6.02, 10.912], [9.223, 9.119, 5.765], [2.683, 10.059, 7.547], [0.941, 3.118, 8.233], [0.093, 8.638, 9.451], [7.658, 8.885, 9.269], [2.395, 0.167, 6.06], [3.439, 5.119, 11.983], [7.163, 9.474, 12.448], [8.362, 2.306, 6.752], [1.402, 9.154, 10.318], [4.749, 7.971, 5.343], [0.517, 7.113, 5.882], [4.431, 6.442, 5.728], [9.991, 4.71, 9.924], [0.293, 8.938, 7.88], [10.024, 2.144, 10.248], [5.069, 9.499, 5.802], [0.126, 7.541, 18.458], [6.657, 2.307, 18.063], [9.261, 0.462, 16.893], [3.916, 9.336, 20.361], [5.033, 7.588, 20.65], [6.398, 0.585, 22.122], [2.913, 5.708, 16.38], [3.914, 5.842, 20.361], [5.031, 0.587, 20.647], [2.591, 0.592, 18.126], [8.576, 4.379, 15.063], [7.696, 9.33, 21.75], [3.916, 2.339, 20.359], [8.241, 9.055, 16.997], [9.166, 5.834, 20.362], [6.442, 2.331, 20.164], [8.841, 0.581, 22.172], [9.309, 7.385, 14.618], [9.61, 7.609, 16.508], [2.448, 9.335, 21.754], [1.472, 5.812, 18.028], [3.592, 4.089, 22.174], [0.193, 5.715, 16.43], [5.227, 4.014, 18.543], [8.84, 4.079, 22.171], [5.03, 4.09, 20.647], [8.845, 7.583, 22.178], [7.693, 2.33, 21.748], [4.048, 0.663, 16.639], [10.581, 0.634, 18.5], [2.831, 2.356, 16.34], [2.445, 2.337, 21.75], [4.133, 7.337, 16.543], [1.149, 4.088, 22.123], [9.167, 9.33, 20.361], [1.63, 9.259, 18.017], [5.455, 5.488, 16.483], [10.285, 7.582, 20.653], [10.281, 4.082, 20.648], [1.196, 9.326, 20.17], [7.696, 5.832, 21.75], [0.312, 9.383, 16.502], [6.579, 9.522, 18.009], [3.597, 7.59, 22.18], [1.42, 2.311, 18.01], [3.219, 9.256, 16.49], [5.401, 2.43, 16.429], [7.777, 0.591, 18.389], [6.444, 9.329, 20.166], [6.404, 7.583, 22.124], [3.996, 3.998, 16.872], [4.97, 7.507, 14.819], [6.399, 4.086, 22.122], [2.445, 5.838, 21.753], [2.665, 7.486, 18.204], [1.192, 2.331, 20.166], [7.752, 4.051, 18.345], [9.224, 4.121, 16.921], [6.443, 5.833, 20.165], [3.492, 7.942, 11.819], [1.193, 5.831, 20.168], [2.585, 4.038, 18.305], [10.574, 4.104, 18.538], [3.591, 0.589, 22.172], [9.165, 2.33, 20.358], [5.199, 0.633, 18.469], [1.154, 7.582, 22.129], [1.15, 0.587, 22.123], [8.146, 2.289, 16.699], [6.586, 5.69, 18.099], [5.561, 7.618, 18.213], [10.281, 0.582, 20.648], [5.793, 3.14, 11.424], [5.738, 9.356, 14.202], [0.111, 2.438, 16.48], [9.083, 0.636, 14.913], [1.571, 3.706, 13.479], [9.315, 9.349, 13.457], [8.187, 6.261, 17.14], [1.36, 0.976, 10.712], [0.461, 1.832, 14.283], [4.199, 0.685, 14.21], [10.357, 5.393, 14.043], [5.79, 10.05, 16.272], [7.738, 2.402, 14.554], [7.109, 6.226, 14.906]]}, "run_times": ["melt and quench of 2 cells with the learned potential PET-MAD, 64 runs (158 atoms): 2,185 to 5,118 s each on 4 vCPUs (AMD EPYC, Intel Xeon).", "r²SCAN relaxation, 128 runs (158 atoms): 114 to 1,376 s each on 16 vCPUs (AMD EPYC, Intel Xeon).", "HSE06 single point, 4 runs (158 atoms): 381 to 628 s each on 16 vCPUs (AMD EPYC)."]}